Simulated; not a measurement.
{"formula": "Sr2MnWO6", "space_group": "P2_1/c", "property": "altermagnetism and spin splitting", "method": {"name": "r²SCAN+U (U = 1.7 eV on Mn and 3 eV on W)", "program": "dft", "known_error": "Its classing of a given order agreed with a second analysis for all 137 antiferromagnets in our tests, so it is as sure as the calculated order and structure."}, "notes": ["These values belong to the calculated collinear order, which may well not be the real one, and another order would have others.", "In the calculated order, spins are opposed in half of the Mn–Mn pairs at 5.68 Å and in all at 8.02 Å. The real crystal's pattern can be another.", "The values leave out spin–orbit coupling.", "The remaining notes are on the crystal's structure and ground state.", "In our tests on oxides of divalent Mn or Ni, the gap in r²SCAN with a U was mostly too narrow, by up to 1.8 eV.", "r²SCAN+U can choose the wrong magnetic order, or give one to a crystal that really has none."], "caution": "The crystal's structure or ground state is in some doubt; see the notes after the results.", "values": {"is_altermagnet": false, "largest_spin_moment_within_a_sphere_μB": 4.2, "best_other_order_less_best_altermagnet_meV_per_magnetic_atom": -2.6}, "measured": ["Measured: ordered moment 4.54 μB (for Mn, 2.4 K, neutron powder diffraction)."], "structure": {"cell": {"a": 5.679, "b": 5.694, "c": 9.819, "beta": 125.24}, "sites": [["Sr", "4e", 0.2543, 0.028, 0.7495], ["Mn", "2a", 0, 0, 0], ["W", "2d", 0.5, 0, 0.5], ["O", "4e", 0.2006, 0.0134, 0.2649], ["O", "4e", 0.2664, 0.7039, 0.0326], ["O", "4e", 0.3334, 0.2321, 0.0347]], "relaxed_in": "r²SCAN+U (U = 1.7 eV on Mn and 3 eV on W)", "starting_structure": "a measured one from the Crystallography Open Database"}, "ground_state": {"method": "r²SCAN+U", "program": "dft", "energy_above_hull_meV_per_atom": 0, "magnetic_order": "antiferromagnetic"}, "notes_on_the_results": {"notes": ["It isn't an altermagnet, since a translation takes one spin's atoms to the other's, which makes the two spins' bands the same at every k-point. Of the orders that were searched, the best altermagnet lies 2.6 meV per Mn higher. That compares the best order of each sort on the structure and k-points of the search's rougher runs, and so leaves out what each gains by relaxing.", "The remaining notes are on the crystal's structure and ground state.", "In rougher runs, whose k-points may differ, another magnetic order has nearly the lowest one's energy, and a gap in r²SCAN+U that is about 0.4 eV narrower."]}}